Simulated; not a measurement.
{"step": "HCHO* → CH2* + O*", "covered_by": "CO*, 8 in the cell, or 7.8 a nm²", "face": "Ir(111)", "about": "Part of a network of reactions for the thermal atomic layer deposition of Ir on itself. The slab was cut from the crystal at rev-vdW-DF2's lattice (a = 3.859 Å), and is 11.1 Å thick, with its lowest 67% of atoms held. In rev-vdW-DF2's tests of this slab with Cl, CO and an adatom, a finer k-mesh than the energies' moved an energy of adsorption by up to 0.02 eV (1.0%), a wider cell (where the site was the same) by 0.05 eV (2.3%), and more held layers by 0.06 eV (2.9%), where the percentages are of those energies' mean size.", "method": "Plane-wave PAW DFT in our DFT code. rev-vdW-DF2 made the structures and vibrations, from starts that learned potentials proposed, and r²SCAN+rVV10, optB88-vdW and RPBE are single points on those structures. optB88-vdW is close kin to rev-vdW-DF2, so their agreement shows little. RPBE has no dispersion, so it binds large fragments too weakly, to the slab and to each other. A star marks what is adsorbed. Energies are electronic, with no zero-point energy unless they say so. PET-MAD ran with D3 dispersion. The slab is Ir96, with its lowest 64 atoms held, in a cell of 1.03 nm² by 27.5 Å, with a dipole correction. Its k-mesh is 2×2 shifted for structures and 3×3 shifted for energies, which are extrapolated from a Gaussian smearing of 0.2 eV. Each energy had a search for lower electronic states. rev-vdW-DF2's also tested for a magnet, and the other methods have spin only where it found one. In a bond or a structure the slab's atoms are marked (s) and the layer's (l), and z is from the slab's highest atom under the layer alone. Atoms count as bonded within 1.22 times the sum of their covalent radii plus 0.1 Å, and hollows of different stacking aren't told apart. Wavenumbers are with the slab held still, so by the reduced mass the stretch of a bond to one of its atoms is too low, by up to about half where that atom is much the lighter. The layer is held still too, so the stretch of a heavy atom's bond to one of its light atoms can be several times too low. The layer's copies are spectators, and whatever the equation names is added to them. Every structure has that same count, which stay whole on the slab but are arranged anew, and its energy is taken against the layer alone, as its own search arranged it, which needn't be the lowest way. What is added can squeeze the spectators into the rest of a small cell, which can cost more than on a wide face at this coverage. Only a metal atom that is added, bare or in a complex, may bond to spectators, and not if one of its ligands is their like. Any other bond to one counts as another species, and so as another step. Whether such a layer would form, or last at a process's temperature, isn't tested here. Each reactant and product is at its lowest found, in a cell of its own with the whole layer.", "the_layer_alone_in_rev-vdW-DF2": {"copies_by_their_bonds": {"C to 1 Ir": 8}}, "search": "The learned potential PET-MAD began 18 scans and 40 guesses with the bonds half made, tried tops in 64 further arrangements of the spectators, and refined the lowest. DFT tried 3 of its lowest paths, and a lower one may exist. Moves between sites, of the spectators too, are taken to be faster than the step.", "known_errors": ["Against 15 barriers of small molecules on Ru, Rh, Ir and NiAl, derived from measurements (three are those of functionals that match molecular beams, one of them RPBE), the mean absolute error was 0.41 eV (46% of the mean size) in rev-vdW-DF2, 0.50 (55%) in r²SCAN+rVV10, 0.35 (39%) in optB88-vdW and 0.16 (18%) in RPBE. On average rev-vdW-DF2 put the 7 from the gas 0.56 eV (77%) too low, the 5 splittings on the surface 0.29 eV (31%) too low and the 3 recombinations 0.28 eV (22%) too high. In rev-vdW-DF2, 29 differences between them of over 0.2 eV (0.87 on average) were 58% off, and 86% had the right sign. So rev-vdW-DF2 missed our pass mark (0.2 eV and 25%, with differences under 50% off and 85% right in sign). RPBE met it. Trends between faces are barely tested. No measured case had a halogen, a precursor or a large ligand, or was on Mo or a silicide.", "That check is of clean faces. Among spectators only two values were checked, water's binding among O on Ru and CO's barrier to burning among O on Rh (with 0.44 of a layer, against the measured 0.5), and the mean absolute error was 0.18 eV (20% of the mean size) in rev-vdW-DF2, 0.33 (37%) in r²SCAN+rVV10, 0.18 (21%) in optB88-vdW and 0.27 (30%) in RPBE. These are too few for a pass.", "A lower arrangement may exist. A fragment that is no step's reactant has seldom had such a start.", "Of 161 random states and tops on covered faces, a search twice as long from another seed found one lower by over 0.1 eV for 29 (18%), by 1.12 eV at most, and only a higher one for 25. It found one for 1 of the 2 that had none.", "In 14 random cases with no spin in the narrower cells, VASP's r²SCAN+rVV10 gave the saddles' heights over their two ends within 0.008 eV of this program's on average (1.0% of their mean size), and 0.04 eV at worst."], "outcome": "The top is a saddle that was converged on DFT's forces, with a negative curvature along its mode. DFT relaxations from its two sides gave the structures before and after it. Those could stop at 0.05 eV/Å, so either may be a shelf and no true minimum.", "top_above_the_reactants_eV": {"covered": {"rev-vdW-DF2": 1.11, "r²SCAN+rVV10": 1.14, "optB88-vdW": 1.1, "RPBE": 1.18, "range": "0.08 eV, 7% of their mean size (0.04 eV without RPBE)"}, "clean": {"rev-vdW-DF2": 0.98, "r²SCAN+rVV10": 1.03, "optB88-vdW": 0.95, "RPBE": 0.98}}, "top_above_the_free_molecule_eV": {"covered": {"rev-vdW-DF2": 0.41, "r²SCAN+rVV10": 0.19, "optB88-vdW": 0.43, "RPBE": 1.61, "range": "1.42 eV, 215% of their mean size (0.24 eV without RPBE)", "signs": "agree"}, "clean": {"rev-vdW-DF2": -0.09, "r²SCAN+rVV10": -0.3, "optB88-vdW": -0.08, "RPBE": 0.71}}, "top_above_the_products_eV": {"covered": {"rev-vdW-DF2": 1.01, "r²SCAN+rVV10": 1.11, "optB88-vdW": 0.94, "RPBE": 0.91, "range": "0.20 eV, 20% of their mean size (0.17 eV without RPBE)"}, "clean": {"rev-vdW-DF2": 1.15, "r²SCAN+rVV10": 1.25, "optB88-vdW": 1.1, "RPBE": 1.12}}, "reaction_energy_eV": {"covered": {"rev-vdW-DF2": 0.1, "r²SCAN+rVV10": 0.03, "optB88-vdW": 0.16, "RPBE": 0.27, "range": "0.24 eV, 171% of their mean size (0.13 eV without RPBE)", "signs": "too near zero to tell"}, "clean": {"rev-vdW-DF2": -0.17, "r²SCAN+rVV10": -0.21, "optB88-vdW": -0.15, "RPBE": -0.14}}, "rise_of_the_top_from_the_clean_face_eV": {"rev-vdW-DF2": 0.51, "r²SCAN+rVV10": 0.49, "optB88-vdW": 0.51, "RPBE": 0.89, "range": "0.40 eV, 67% of their mean size (0.02 eV without RPBE)", "signs": "agree"}, "rates": {"about": "By transition-state theory, at kT/h over the highest in free energy of the top and the two sides, with no tunnelling, diffusion or count of equivalent paths. Where two fragments meet, a constant is per site, and is to be multiplied by both coverages. The adsorbate's atoms vibrate harmonically on a rigid slab, with imaginary modes and those under 50 cm⁻¹ raised to that, which understates the entropy of what is loosely bound. They leave out the layer's own vibrations and the entropy of its arrangements.", "°C": [200, 300, 400], "forward": {"rev-vdW-DF2_zero_point_change_to_the_top_eV": -0.06, "rev-vdW-DF2_prefactor_over_the_top_at_300_°C_per_s": "4.6e+12", "log10_rate_constant_per_s": {"rev-vdW-DF2": [1.4, 3.4, 4.8], "r²SCAN+rVV10": [1.0, 3.1, 4.6], "optB88-vdW": [1.5, 3.5, 4.9], "RPBE": [0.7, 2.8, 4.3], "range": [0.8, 0.7, 0.6], "range_without_RPBE": [0.5, 0.4, 0.3]}}, "backward": {"rev-vdW-DF2_zero_point_change_to_the_top_eV": -0.01, "rev-vdW-DF2_prefactor_over_the_top_at_300_°C_per_s": "7.5e+12", "log10_rate_constant_per_s": {"rev-vdW-DF2": [2.2, 4.1, 5.4], "r²SCAN+rVV10": [1.1, 3.2, 4.6], "optB88-vdW": [2.9, 4.7, 5.9], "RPBE": [3.3, 5.0, 6.2], "range": [2.2, 1.8, 1.6], "range_without_RPBE": [1.8, 1.5, 1.3]}}, "from_the_gas": {"about": "Of an ideal gas that is trapped at every collision, and then either leaves or takes this step, on 15 sites a nm². It assumes a free way to where the path begins, which may be a ready hole in the layer, so the real chance may be orders of magnitude lower.", "collisions_per_site_and_s_at_10_Pa": [15000.0, 13000.0, 12000.0], "log10_chance_per_collision_if_the_way_in_is_free": {"rev-vdW-DF2": [-9.2, -8.3, -7.6], "r²SCAN+rVV10": [-6.8, -6.3, -5.9], "optB88-vdW": [-9.3, -8.4, -7.7], "RPBE": [-21.9, -18.8, -16.5], "range": [15.1, 12.5, 10.6], "range_without_RPBE": [2.5, 2.1, 1.8]}}}, "in_rev-vdW-DF2": {"apart": {"HCHO*": "C to 1 Ir; O to 1 Ir", "CH2*": "C to 2 Ir", "O*": "O to 3 Ir"}, "along_the_path": {"before": {"eV_against_the_top_on_the_structures_mesh": -1.03, "parting_C1–O4_Å": 1.42, "bonded": "C to 1 Ir; O to 2 Ir"}, "top": {"eV_against_the_top_on_the_structures_mesh": 0.0, "parting_C1–O4_Å": 2.15, "bonded": "C to 1 Ir; O to 2 Ir"}, "after": {"eV_against_the_top_on_the_structures_mesh": -0.81, "parting_C1–O4_Å": 2.61, "bonded": "C to 2 Ir; O to 3 Ir"}}, "at_the_top": {"bonds_to_the_slab_Å": {"C1–Ir(s)": [1.93], "O4–Ir(s)": [2.06, 2.07]}, "own_bonds_Å": {"C1–H2": 1.1, "C1–H3": 1.09}, "bader_charge_e": -0.68, "bader_charges_e": {"C1": -0.08, "H2": 0.08, "H3": 0.08, "O4": -0.75}, "work_function_eV": {"the_layer_alone": 6.23, "with_it": 6.07}, "wavenumbers_cm-1": "359i 223 235 302 491 547 633 763 950 1367 2993 3087", "to_the_nearest_spectators_Å": ["H3–C(l) 2.52", "O4–C(l) 3.06", "O4–C(l) 3.06"], "structure_Å": "C1 0.00 0.00 1.77; H2 -0.59 -0.76 2.31; H3 0.35 0.81 2.42; O4 -1.76 1.14 1.27; Ir(s) 0.59 -0.23 -0.05; Ir(s) -2.08 -0.21 -0.27; Ir(s) -0.75 2.11 -0.25; C(l) 1.98 2.63 1.78; C(l) -2.00 4.14 1.81; C(l) -4.57 0.06 1.80"}}, "notes": ["In RPBE the reactant lies above the free molecule at this structure, so barriers and rates from that state mean little there."], "doubts": ["Some of these results are doubtful; see the notes after them."], "notes_on_the_results": {"doubts": ["In rev-vdW-DF2 1 of 3 starts of HCHO* on the clean face didn't stay as they were. The lowest of those became HCO* + H*, 0.55 eV below the given state, which may be short-lived.", "In rev-vdW-DF2 1 of 2 starts of CH2* on the clean face didn't stay as they were. The lowest of those became CH* + H*, 0.62 eV below the given state, which may be short-lived."]}, "run_times": ["a search for a fragment's layers with the learned potential PET-MAD (136 atoms): 3,047 s on 16 vCPUs (AMD EPYC).", "anneals by molecular dynamics, and relaxations with a learned potential, and not DFT (112 atoms): 83 s on one shared H100.", "relaxations with a learned potential, and not DFT (112 atoms): 2 s on one shared H100.", "rev-vdW-DF2 relaxation of a slab in our DFT code, 5 runs (112 atoms): 79 to 101 s each on 16 vCPUs (AMD EPYC).", "rev-vdW-DF2 single point on a slab in our DFT code, with a search for lower electronic states, 3 runs (112 to 116 atoms): 47 to 650 s each on 16 vCPUs (AMD EPYC).", "a search for a fragment's poses with the learned potential PET-MAD (100 atoms): 155 s on 16 vCPUs (AMD EPYC).", "a search for a step's saddles with the learned potential PET-MAD, 2 runs (100 to 116 atoms): 662 to 1,321 s each on 16 vCPUs (AMD EPYC).", "a search for a fragment's poses among spectators with the learned potential PET-MAD (116 atoms): 596 s on 16 vCPUs (AMD EPYC).", "rev-vdW-DF2 search for a saddle and its ends in our DFT code, with the learned potential PET-MAD choosing the steps (116 atoms): 2,760 s on 16 vCPUs (Intel Xeon).", "r²SCAN+rVV10 single point on a slab in our DFT code, with a search for lower electronic states, 2 runs (112 to 116 atoms): 358 to 721 s each on 16 vCPUs (AMD EPYC, Intel Xeon).", "optB88-vdW single point on a slab in our DFT code, with a search for lower electronic states, 2 runs (112 to 116 atoms): 72 to 83 s each on 16 vCPUs (AMD EPYC).", "RPBE single point on a slab in our DFT code, with a search for lower electronic states, 2 runs (112 to 116 atoms): 49 to 208 s each on 16 vCPUs (AMD EPYC, Intel Xeon).", "rev-vdW-DF2 force constants of an adsorbate by finite differences in our DFT code (116 atoms): 627 s on 16 vCPUs (AMD EPYC)."]}